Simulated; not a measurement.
{"formula": "Li2Ba2US5", "space_group": "C2/m", "property": "band gap", "method": {"name": "HSE06, without phonons or spin–orbit coupling", "program": "dft", "known_error": "We have no test on such magnets, and in our tests on four magnetic dioxides of actinides HSE06 missed the measured gap by 0.3 eV on average."}, "notes": ["Whether the gap is direct is judged in the zone of the magnetic cell, which is twice as large as the crystal's primitive cell and folds its bands.", "Spin–orbit coupling, which is left out, splits a partly filled f shell, and may change this gap markedly.", "The remaining notes are on the crystal's structure and ground state.", "A partly filled 5f shell has several states in r²SCAN, and a calculation can end in one that is up to 0.1 eV per atom above the lowest, with another gap and another ranking of the magnetic orders.", "The ground state's moments on uranium are the spins alone, without the orbital moments that spin–orbit coupling brings. The real moments on uranium, and their order, may be quite different, or they may vanish.", "r²SCAN puts the filled 5f levels of uranium too high and the empty ones too low, so the real gap may be much wider than r²SCAN's.", "r²SCAN can choose the wrong magnetic order, or give one to a crystal that really has none."], "caution": "The crystal's structure or ground state is in some doubt; see the notes after the results.", "structure": {"cell": {"a": 13.725, "b": 4.187, "c": 9.732, "beta": 118.3}, "sites": [["Li", "4i", 0.4287, 0, 0.6754], ["Ba", "4i", 0.1712, 0, 0.7167], ["U", "2a", 0, 0, 0], ["S", "2d", 0, 0.5, 0.5], ["S", "4i", 0.1543, 0, 0.2969], ["S", "4i", 0.395, 0, 0.0651]], "relaxed_in": "r²SCAN", "starting_structure": "a guess, made by putting other elements into another crystal's structure, and relaxing or resizing it with learned potentials"}, "values": {"band_gap_eV": 2.27, "gap_type": "indirect", "least_direct_gap_eV": 2.36, "band_gap_with_spin_orbit_eV": null}, "ground_state": {"method": "r²SCAN", "program": "dft", "energy_above_hull_meV_per_atom": 0, "band_gap_eV": 0.7, "band_gap_with_spin_orbit_eV": 0.54, "magnetic_order": "antiferromagnetic", "kind_of_order_is_decided_in_this_method": false}, "notes_on_the_results": {"notes": ["HSE06 with spin–orbit coupling isn't set up here for magnets. The change that the coupling makes in r²SCAN would leave a gap of 2.11 eV, but what it does to this partly filled shell there needn't hold in HSE06.", "The remaining notes are on the crystal's structure and ground state.", "The magnetic order is undecided, since the lowest states are too close to rank with confidence."]}, "run_times": {"this_property": ["HSE06 single point with band energies, 2 runs (20 atoms, 15 k-points, bands at 8 k-points, spin-polarised): 13 to 23 min each on 16 vCPUs (Intel Xeon).", "PBEsol+U single point, 2 runs (20 atoms, 12 k-points, spin-polarised): 20 s to 2.1 min each on 4 vCPUs (Intel Xeon).", "PBEsol+U search for the lowest filling of the orbitals (20 atoms, 12 k-points, spin-polarised, light settings): 8.0 min on 4 vCPUs (Intel Xeon).", "Together these used 10 vCPU-hours."]}}